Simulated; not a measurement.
{"material": "amorphous Ge₈Se₉₂", "nominal_atomic_percent": {"Ge": 8.0, "Se": 92.0}, "how_its_cells_were_made": "A learned potential (a NEP) cooled 6 melts of about 100 atoms (starting temperature 1200 K) at 0.7 K/ps, under 0.3 GPa, and another, PET-MAD, annealed them. VASP, in r²SCAN+rVV10 without spin, then relaxed each glass's atoms and volume at 0 K. The melts were cooled under a load, which was chosen to bring six trial glasses near their measured densities. So fast a quench leaves more disorder than a real glass has, and the composition may really crystallise or unmix.", "cell": "Number 4 of 6. One cell's values scatter about the glass's.", "atoms_in_the_cell": {"Ge": 8, "Se": 92}, "structure": {"method": "A learned potential's quench, last relaxed in r²SCAN+rVV10 by our DFT code.", "cubic_cell_side_angstrom": 14.553, "positions_angstrom": {"Ge": [[9.67, 0.87, 11.67], [2.58, 3.46, 12.29], [9.32, 0.3, 1.73], [3.71, 13.25, 9.85], [2.36, 7.02, 7.18], [3.2, 10.08, 8.47], [7.23, 13.56, 9.92], [3.8, 9.66, 5.08]], "Se": [[11.07, 10.79, 7.02], [11.43, 4.45, 10.7], [7.92, 5.26, 2.25], [10.35, 4.65, 6.73], [13.99, 11.84, 3.13], [14.42, 12.2, 11.32], [10.15, 14.14, 5.55], [13.61, 5.79, 0.18], [11.77, 6.36, 9.43], [1.88, 14.28, 5.05], [10.96, 9.75, 10.69], [8.5, 10.0, 13.84], [4.15, 11.01, 10.41], [4.28, 7.98, 8.2], [3.25, 2.91, 1.26], [10.23, 1.87, 3.3], [6.84, 8.32, 11.16], [5.08, 5.12, 10.7], [2.85, 4.7, 7.1], [7.22, 9.63, 3.77], [2.55, 13.24, 13.41], [1.64, 13.67, 8.7], [2.77, 6.55, 1.28], [10.61, 3.31, 1.46], [1.71, 2.28, 14.16], [13.59, 5.85, 5.6], [9.43, 7.09, 2.09], [0.31, 9.88, 2.22], [7.45, 1.54, 0.82], [7.08, 10.31, 7.77], [0.82, 9.81, 8.53], [8.11, 5.26, 6.52], [4.81, 7.12, 2.21], [14.31, 10.3, 12.71], [9.15, 8.34, 4.03], [3.66, 11.47, 6.6], [0.33, 13.81, 12.96], [9.05, 13.36, 12.72], [2.55, 0.65, 7.16], [1.6, 2.26, 10.47], [3.8, 10.74, 2.97], [1.89, 5.74, 12.15], [14.08, 2.91, 7.64], [4.97, 3.42, 12.3], [12.52, 8.03, 10.96], [5.4, 14.31, 8.57], [4.66, 2.93, 4.48], [5.91, 8.57, 5.51], [4.87, 11.09, 13.79], [7.9, 13.98, 6.33], [6.96, 2.5, 4.42], [8.72, 8.62, 7.79], [12.92, 8.5, 2.31], [6.74, 13.76, 12.26], [14.15, 5.3, 12.53], [14.32, 11.45, 5.43], [4.59, 5.08, 5.47], [8.39, 12.87, 2.65], [11.9, 11.27, 9.17], [0.58, 7.48, 8.69], [12.07, 1.09, 11.7], [8.07, 11.36, 9.74], [12.05, 1.8, 8.13], [7.7, 6.56, 8.45], [3.06, 9.62, 14.33], [1.18, 1.59, 3.91], [11.13, 14.17, 0.28], [8.79, 2.89, 12.66], [2.0, 8.09, 5.07], [5.73, 14.49, 0.66], [12.62, 0.13, 9.65], [13.47, 2.14, 4.6], [13.4, 4.31, 3.79], [8.89, 0.68, 9.45], [10.25, 12.4, 3.99], [1.72, 9.08, 12.46], [4.42, 14.42, 2.66], [8.58, 7.95, 12.69], [3.75, 14.55, 11.86], [5.0, 7.13, 11.97], [12.88, 2.71, 0.79], [5.22, 12.52, 3.74], [7.61, 1.74, 6.55], [12.84, 9.69, 5.95], [6.54, 10.02, 0.54], [0.28, 4.06, 9.54], [9.03, 4.22, 10.76], [12.93, 0.48, 1.5], [6.27, 5.9, 0.77], [2.11, 4.6, 2.41], [11.4, 6.6, 5.73], [12.51, 7.94, 0.1]]}}, "density": {"method": "The volume that VASP's r²SCAN+rVV10 gave after the learned potential's quench.", "known_error": "It was about 4% under the measured density in 32 chalcogenide glasses and films.", "g_per_cm3": 4.23}, "thermal_conductivity": {"method": "Calculated by the harmonic theory of Allen and Feldman, in r²SCAN+rVV10 without spin, by our plane-wave PAW DFT code. That relaxed the cell's atoms again at its volume, to 0.003 eV/Å, and found its force constants by perturbation theory, at 300 eV and Γ. They were interpolated to 4×4×4 wavevectors, with the long-ranged forces of the Born charges. A mode's diffusivity sums its couplings to the others by the heat flux, and we gave that sum's delta function a Gaussian's standard deviation of 0.35 meV, which is four spacings of the lower half of the modes. The modes have Bose–Einstein statistics, and the structure is frozen at every temperature. Anharmonicity, the long free paths of sound waves, any electrons' heat and a film's interfaces are left out.", "known_error": "It usually reads low, and it failed its check on changes. For about 35 chalcogenide glasses and films at room temperature, it gave a median of about 0.75 of the measured value, and 0.6 to 1.15 for eight in ten. Most bulk selenides read about 0.7, as did Ge₂Sb₂Te₅, the best-measured film, while one laboratory's films and two Te-rich glasses mostly read high. It followed the changes among bulk Ge–Ga–Se glasses, but among like tellurides it did worse than assuming none. Other temperatures are unchecked, and many such glasses soften or crystallise below 600 K.", "cautions": ["Some of these results are doubtful; see the notes after them."], "at_300_k_w_per_m_k": 0.128, "along_x_y_and_z_at_300_k_w_per_m_k": [0.124, 0.133, 0.125], "by_temperature_w_per_m_k": {"100 K": 0.118, "150 K": 0.123, "200 K": 0.126, "250 K": 0.127, "300 K": 0.128, "400 K": 0.128, "500 K": 0.129, "600 K": 0.129}, "notes_on_the_results": {"cautions": ["In this cell, some interpolated modes away from Γ are imaginary, and are left out."]}}, "dielectric_response": {"method": "Perturbation theory in r²SCAN+rVV10 by our DFT code, on one shifted k-point, with the ions' part from the harmonic modes at Γ. One soft mode can dominate that part in a cell.", "known_error": "These weren't checked against measurements, and defect levels in a quenched cell's gap can inflate them. In 99 chalcogenide cells the electronic constant was a median 6% above that of a method in VASP, and the static one 9%.", "electronic_dielectric_constant": 7.05, "static_dielectric_constant": 8.36, "mean_born_charges_e": {"Ge": 2.43, "Se": -0.21}}, "run_times": ["r²SCAN+rVV10 relaxation, perturbation theory with a field and Allen–Feldman sums in our DFT code (100 atoms): 1,395 s on 16 vCPUs (AMD EPYC)."]}